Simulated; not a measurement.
{"formula": "LiSbOS", "space_group": "Pca2_1", "property": "spin–orbit splittings at the band edges", "method": {"name": "r²SCAN with spin–orbit coupling", "program": "dft", "known_error": "In our tests on 11 semiconductors with no atom heavier than tellurium, r²SCAN's split-off energies were typically 5% under the measured ones (in Carrier and Wei, arXiv:cond-mat/0403409), while its gaps are usually too narrow, and its spin splittings have had only one test against measurement (Sakano et al., arXiv:1205.3005)."}, "notes": ["The bands, and so the gap, were made self-consistent with spin–orbit coupling, with no atom moved.", "Coordinates of k are in the reciprocal axes of the conventional cell.", "The remaining notes are on the crystal's structure and ground state.", "The gap in r²SCAN+rVV10 is typically 20 to 30% too narrow, by our tests."], "values": {"r²SCAN_gap_without_the_coupling_eV": 1.65, "r²SCAN_gap_with_the_coupling_eV": 1.62, "valence_top_at": "near k = (0.46, 0.5, 0)", "conduction_bottom_at": "near k = (0.49, 0, 0)", "valence_spin_splitting_meV": 8, "conduction_spin_splitting_meV": 4}, "structure": {"cell": {"a": 5.817, "b": 9.221, "c": 5.526}, "sites": [["Li", "4a", 0.1295, 0.041, 0], ["Sb", "4a", 0.0023, 0.7041, 0.1203], ["O", "4a", 0.0754, 0.0945, 0.6556], ["S", "4a", 0.073, 0.7163, 0.6642]], "relaxed_in": "r²SCAN+rVV10", "starting_structure": "a calculated one from the Open Quantum Materials Database"}, "ground_state": {"method": "r²SCAN+rVV10", "program": "dft", "energy_above_hull_meV_per_atom": 38, "magnetic_order": "none"}, "notes_on_the_results": {"notes": ["Without the coupling, neither edge is a threefold level that lies clear of the other bands, so no split-off energy is given.", "Spins at the valence edge: the band's two branches lie 8.2 meV apart. The edge lies 0.045 Å⁻¹ from the zone-boundary point k = (0.5, 0.5, 0), where time reversal makes them meet, and 11 meV higher than the band there. That is more than the splitting, so the edge has been moved by something else, and no linear coefficient describes it.", "Spins at the conduction edge: the band's two branches lie 4.2 meV apart. The edge lies 0.011 Å⁻¹ from the zone-boundary point k = (0.5, 0, 0), where time reversal makes them meet, and 4.3 meV lower than the band there. That is more than the splitting, so the edge has been moved by something else, and no linear coefficient describes it."]}, "run_times": {"this_property": ["r²SCAN single point, 2 runs (16 atoms): 12 s (36 k-points) and 25 s (120 k-points) on 4 vCPUs (Intel Xeon).", "r²SCAN single point with band energies (16 atoms, 36 k-points, bands at 73 k-points): 7 s on 16 vCPUs (AMD EPYC).", "r²SCAN single point with band energies, 5 runs (16 atoms, 36 k-points): from 20 s (bands at 7 k-points) to 28 s (bands at 36 k-points) on 4 vCPUs (Intel Xeon), summing to 1.9 min.", "r²SCAN+SOC single point with band energies (16 atoms, 36 k-points, with a search for the band edges over many further k-points): 84 s on 16 vCPUs (Intel Xeon).", "Together these used 34 vCPU-minutes."]}}